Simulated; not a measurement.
{"material": "amorphous SiO₂/largely crystalline HfO₂ with an oxide layer of 75% Ti and 25% Dy", "family": "dipole layers between amorphous silica and largely crystalline hafnia", "design": {"dopant": "Dy", "codopant": "Ti", "share": 75}, "added_cations_1e14_per_cm2": {"Dy": 1.81, "Ti": 5.44}, "method": "Learned potentials made this structure. NEP89 quenched the two films, and PET-MAD relaxed them, and then, with every mass set to 25 u, melted the middle of the stack at 5000 K, held it at 3200 K for 4.5 ps, cooled it to 1400 K in 9 ps and then to 100 K, and relaxed it. r²SCAN in our DFT code at 500 eV (PAW, Γ point, dipole correction) then relaxed it for up to 12 steps, towards 0.12 eV/Å. Atoms tagged 0 stayed where the potentials put them, and those tagged 2 moved as one body. The undoped stacks' and crystalline oxides' values were calculated beforehand in our DFT code, with the same PAW files. A threshold shift is the vacuum step of a blank, which is the same stack with a layer of HfO₂, less this stack's. The learned potential is poor for open 4f shells, so it melted Y in place of Dy, and only the DFT relaxation tells the two apart. There Dy is trivalent, with its 4f electrons held in the core, so their levels are left out of the gap.", "check_against_measurements": "This method missed its check: for six elements, differences between mean shifts were 0.32 V off, where 0.25 was allowed and predicting no change gives 0.44. That supports a large change's direction, and not its size. The other quantities are unchecked. Measured with Dy alone, in other stacks: about −0.25 V from a 1 nm cap, of which an unknown share reached the interface (Van Elshocht et al., Journal of Vacuum Science and Technology B 27, 209, 2009). Measured with Ti alone, in other stacks: about +0.25 V for 1 nm of its oxide (Maeng et al., Applied Physics Letters 96, 082905, 2010).", "limits": "There is no silicon channel, gate metal or fixed charge, and the layer was put at the interface by hand. The potentials have no explicit long-range electrostatics. PET-MAD's energies favour large dipoles more than r²SCAN's do, so it probably exaggerates differences between layers. The slab's free faces can set its gap. The melt's height is fixed by an assumed volume for each oxide, which the added thickness mostly repeats.", "note": "This is one small glass. Its step scatters from glass to glass by 0.6 to 1.2 V, depending on the layer, so only the mean of many is a prediction. A state's shares are as our DFT code divides it among the atoms, and another division would give other shares.", "caution": "Some of these results are doubtful; see the notes after them.", "zero_of_the_shifts": "The blank only adds HfO₂ to HfO₂, which should shift nothing, yet its vacuum step lies 0.26 ± 0.05 V from that of the stack with no layer, for an unknown cause. So the zero of these shifts is unsure by about that much, and those from the blank were mostly more negative than the measured ones. This layer's mean shift is negative from the blank and positive from the stack with no layer, so the calculation doesn't show which way it moves a threshold.", "threshold_shift_of_all_cells_V": {"mean": -0.011, "standard_error": 0.064, "cells": 127, "mean_from_the_stack_with_no_layer": 0.257}, "r2SCAN": {"vacuum_step_hafnia_less_silica_eV": -1.072, "slab_gap_eV": 2.918, "highest_filled_state_shares": {"Si": 0.0, "O": 0.95, "Hf": 0.05, "Ti": 0.0, "Dy": 0.0}, "lowest_empty_state_shares": {"Si": 0.01, "O": 0.2, "Hf": 0.01, "Ti": 0.78, "Dy": 0.0}, "threshold_shift_V": -0.723, "largest_force_left_eV_per_angstrom": 0.145, "dopants": {"Dy": {"effective_coordination_number": 5.81, "oxygen_bond_angstrom": 2.309, "share_of_its_oxygens_on_Si": 0.46, "share_of_its_oxygens_on_Hf": 0.69}, "Ti": {"effective_coordination_number": 4.16, "oxygen_bond_angstrom": 1.854, "share_of_its_oxygens_on_Si": 0.32, "share_of_its_oxygens_on_Hf": 0.64}}, "Si_O_Si_bridges": 40, "oxygens_on_one_Si": 16, "O_O_bonds": 0}, "structure_from_the_learned_potentials": {"cell_angstrom": [10.5, 10.5, 29.0], "elements": "Si O O Si O O Si O O O O O O O O O O O Si Si O Si O O O O Si Si O O Si O O Si Si O Si O Si Si O O O O Si Si O O O O O O O Si Si O O O Si Si Si O O Si O O O Si O O O Si O O O O Hf O O O O Hf O O O O Hf O O O O O O Hf O Hf O O Hf O O O O Hf Hf Hf Hf Hf O Hf Hf Hf Hf O Hf Hf Hf O Hf O O O O Hf O Hf O O O O O O O O O O Hf O O Hf O Hf O O Ti O O O O O O O O O O Ti Ti O Dy O Ti Dy Ti O O Ti O", "tags": "00100110100011011001000010011011101100100111100001101101110010010111010111121121111211222212122221221222112121112122112211122111221212221122211211111111111111111111111", "positions_angstrom": [[9.808, 4.388, 6.086], [6.827, 3.411, 7.88], [9.326, 7.121, 12.257], [0.954, 9.727, 6.534], [6.502, 7.398, 5.538], [4.998, 6.769, 9.896], [3.028, 4.519, 9.305], [2.878, 5.903, 8.442], [8.444, 7.534, 9.874], [0.759, 0.532, 5.548], [5.803, 4.938, 6.09], [9.678, 7.114, 7.542], [5.472, 6.096, 12.437], [3.709, 1.76, 11.66], [9.866, 4.404, 7.701], [2.914, 8.179, 9.438], [7.575, 1.256, 12.24], [4.779, 7.23, 7.375], [6.358, 0.833, 6.522], [8.763, 0.579, 11.259], [8.28, 4.0, 5.692], [10.03, 7.358, 5.978], [0.396, 3.266, 5.593], [7.738, 0.859, 7.42], [4.206, 6.154, 15.188], [0.888, 8.255, 5.852], [6.811, 3.658, 6.284], [9.788, 7.109, 10.669], [2.522, 9.033, 11.837], [4.859, 0.7, 7.238], [10.456, 4.321, 9.215], [1.949, 6.525, 11.617], [9.062, 3.495, 12.942], [3.263, 0.778, 7.672], [5.815, 3.376, 9.164], [3.631, 4.777, 10.85], [3.914, 7.117, 8.718], [10.159, 9.804, 7.556], [4.488, 1.008, 10.42], [6.037, 6.415, 6.733], [4.265, 3.652, 8.699], [10.052, 9.261, 13.701], [5.735, 1.914, 9.838], [1.541, 3.89, 9.235], [5.119, 5.546, 10.957], [0.844, 1.93, 6.398], [7.196, 6.24, 7.892], [6.655, 10.052, 5.54], [10.175, 5.834, 5.412], [10.105, 1.352, 11.834], [10.258, 5.71, 10.038], [2.39, 1.992, 6.961], [0.445, 8.21, 10.402], [2.832, 8.923, 13.415], [7.415, 8.677, 5.935], [6.864, 0.375, 15.087], [9.664, 3.296, 10.212], [3.33, 0.845, 9.278], [9.21, 0.554, 8.067], [8.287, 7.394, 8.31], [10.086, 3.013, 11.768], [6.299, 2.237, 5.677], [8.869, 8.301, 5.29], [2.006, 7.938, 10.784], [10.222, 1.77, 7.598], [6.189, 4.476, 10.323], [5.175, 10.217, 11.05], [5.193, 5.297, 16.218], [7.6, 8.695, 7.577], [8.881, 0.571, 9.655], [2.43, 9.941, 7.202], [8.869, 8.569, 12.892], [1.192, 2.08, 14.406], [0.408, 6.994, 16.681], [6.39, 5.818, 19.99], [6.356, 8.998, 23.698], [5.648, 7.127, 14.173], [4.072, 8.42, 19.232], [2.858, 9.0, 23.7], [6.401, 0.071, 20.05], [3.015, 5.348, 19.796], [10.071, 8.717, 17.418], [4.771, 5.757, 17.729], [4.603, 6.595, 21.696], [4.516, 3.098, 19.199], [8.287, 9.987, 17.472], [4.601, 2.597, 23.272], [9.855, 6.559, 23.657], [1.105, 9.319, 21.887], [2.855, 3.746, 23.71], [7.156, 2.973, 15.156], [6.352, 1.304, 23.643], [2.279, 5.145, 16.622], [2.855, 10.434, 22.167], [1.097, 1.349, 21.687], [6.357, 10.435, 22.17], [4.601, 1.344, 21.686], [1.415, 3.113, 19.012], [9.856, 10.439, 22.173], [9.856, 9.002, 23.705], [9.808, 5.1, 20.047], [4.606, 9.317, 21.881], [8.105, 1.348, 21.691], [4.607, 7.851, 23.277], [0.925, 1.131, 19.574], [8.061, 0.666, 19.076], [1.102, 2.597, 23.277], [10.106, 3.926, 18.407], [6.35, 3.746, 23.7], [3.161, 4.014, 18.138], [8.308, 6.319, 19.551], [5.775, 1.863, 16.152], [8.108, 7.851, 23.277], [2.926, 0.482, 19.85], [6.353, 5.186, 22.176], [2.854, 5.186, 22.182], [4.549, 6.561, 19.582], [2.895, 3.953, 13.906], [1.106, 7.853, 23.282], [9.853, 1.306, 23.648], [9.129, 7.958, 19.003], [2.838, 8.15, 16.713], [0.46, 10.058, 16.1], [9.855, 5.189, 22.183], [8.108, 6.597, 21.695], [3.084, 9.568, 18.039], [9.79, 0.078, 20.091], [2.418, 2.659, 16.7], [8.106, 4.071, 21.89], [8.109, 9.32, 21.884], [6.631, 1.721, 18.038], [2.855, 6.558, 23.653], [2.335, 10.406, 13.914], [2.851, 1.304, 23.638], [1.104, 4.072, 21.895], [6.358, 6.555, 23.648], [4.853, 1.248, 19.43], [8.741, 7.939, 15.969], [4.6, 4.068, 21.885], [8.103, 2.6, 23.277], [9.852, 3.748, 23.709], [3.023, 1.939, 13.469], [8.58, 5.272, 17.809], [1.101, 6.6, 21.699], [0.396, 0.234, 14.534], [8.534, 9.53, 11.635], [9.337, 1.212, 14.725], [7.397, 8.465, 13.699], [4.873, 3.708, 16.391], [9.498, 2.133, 18.772], [5.941, 8.363, 15.936], [0.767, 5.376, 14.333], [4.668, 1.436, 14.386], [6.623, 5.741, 15.499], [1.018, 3.722, 12.027], [8.157, 2.18, 13.912], [1.508, 3.616, 15.533], [4.368, 0.538, 17.526], [5.87, 10.41, 13.026], [4.462, 8.73, 13.608], [1.813, 5.127, 12.885], [9.112, 5.734, 15.746], [7.415, 9.235, 15.855], [1.121, 9.884, 18.452], [2.122, 7.675, 14.139], [2.063, 6.836, 15.824], [10.34, 3.907, 16.391]]}, "structure_after_r2SCAN": {"cell_angstrom": [10.5, 10.5, 29.0], "elements": "Si O O Si O O Si O O O O O O O O O O O Si Si O Si O O O O Si Si O O Si O O Si Si O Si O Si Si O O O O Si Si O O O O O O O Si Si O O O Si Si Si O O Si O O O Si O O O Si O O O O Hf O O O O Hf O O O O Hf O O O O O O Hf O Hf O O Hf O O O O Hf Hf Hf Hf Hf O Hf Hf Hf Hf O Hf Hf Hf O Hf O O O O Hf O Hf O O O O O O O O O O Hf O O Hf O Hf O O Ti O O O O O O O O O O Ti Ti O Dy O Ti Dy Ti O O Ti O", "tags": "00100110100011011001000010011011101100100111100001101101110010010111010111121121111211222212122221221222112121112122112211122111221212221122211211111111111111111111111", "positions_angstrom": [[9.808, 4.388, 6.086], [6.827, 3.411, 7.88], [9.531, 7.123, 12.151], [0.954, 9.727, 6.534], [6.502, 7.398, 5.538], [5.002, 6.75, 9.882], [3.039, 4.518, 9.297], [2.878, 5.903, 8.442], [8.532, 7.592, 9.863], [0.759, 0.532, 5.548], [5.803, 4.938, 6.09], [9.678, 7.114, 7.542], [5.638, 6.042, 12.357], [3.744, 1.79, 11.598], [9.866, 4.404, 7.701], [2.976, 8.254, 9.359], [7.741, 1.454, 12.104], [4.779, 7.23, 7.375], [6.358, 0.833, 6.522], [8.93, 0.688, 11.238], [8.28, 4.0, 5.692], [10.03, 7.358, 5.978], [0.396, 3.266, 5.593], [7.738, 0.859, 7.42], [4.61, 5.911, 15.033], [0.888, 8.255, 5.852], [6.811, 3.658, 6.284], [9.94, 7.18, 10.567], [2.736, 9.057, 11.797], [4.859, 0.7, 7.238], [10.516, 4.379, 9.172], [2.059, 6.58, 11.437], [9.366, 3.658, 12.952], [3.263, 0.778, 7.672], [5.816, 3.342, 9.145], [3.672, 4.769, 10.854], [3.914, 7.117, 8.718], [10.159, 9.804, 7.556], [4.536, 0.981, 10.42], [6.037, 6.415, 6.733], [4.265, 3.652, 8.699], [10.466, 9.136, 13.573], [5.76, 1.877, 9.787], [1.572, 3.865, 9.166], [5.189, 5.519, 10.916], [0.844, 1.93, 6.398], [7.196, 6.24, 7.892], [6.655, 10.052, 5.54], [10.175, 5.834, 5.412], [10.291, 1.475, 11.7], [10.43, 5.826, 9.884], [2.39, 1.992, 6.961], [0.545, 8.353, 10.366], [3.21, 8.834, 13.332], [7.415, 8.677, 5.935], [7.271, 0.109, 15.06], [9.691, 3.442, 10.214], [3.368, 0.798, 9.28], [9.21, 0.554, 8.067], [8.287, 7.394, 8.31], [10.283, 3.134, 11.702], [6.299, 2.237, 5.677], [8.869, 8.301, 5.29], [2.111, 8.039, 10.73], [10.222, 1.77, 7.598], [6.224, 4.436, 10.285], [5.266, 10.239, 11.094], [5.678, 5.035, 15.952], [7.6, 8.695, 7.577], [8.933, 0.532, 9.651], [2.43, 9.941, 7.202], [9.169, 8.54, 12.876], [1.49, 1.983, 14.1], [0.851, 6.873, 16.417], [7.01, 5.466, 19.694], [7.0, 8.651, 23.399], [5.973, 7.035, 14.092], [4.684, 8.066, 18.939], [3.502, 8.654, 23.401], [6.983, -0.263, 19.796], [3.628, 5.002, 19.54], [10.56, 8.557, 17.233], [5.298, 5.457, 17.473], [5.246, 6.248, 21.397], [5.015, 2.766, 18.881], [8.743, 9.724, 17.384], [5.245, 2.25, 22.973], [10.498, 6.212, 23.358], [1.748, 8.973, 21.588], [3.498, 3.399, 23.411], [7.636, 2.82, 15.198], [6.996, 0.958, 23.344], [2.612, 4.944, 16.512], [3.499, 10.088, 21.868], [1.741, 1.002, 21.388], [7.0, 10.089, 21.871], [5.244, 0.998, 21.387], [2.019, 2.76, 18.615], [10.5, 10.092, 21.874], [10.5, 8.656, 23.406], [10.433, 4.792, 19.745], [5.249, 8.971, 21.582], [8.749, 1.002, 21.392], [5.25, 7.504, 22.978], [1.547, 0.825, 19.272], [8.64, 0.468, 18.946], [1.746, 2.25, 22.978], [10.702, 3.656, 18.092], [6.993, 3.399, 23.401], [3.72, 3.732, 17.8], [8.918, 6.013, 19.278], [6.244, 1.597, 16.043], [8.751, 7.505, 22.978], [3.536, 0.128, 19.585], [6.997, 4.839, 21.877], [3.497, 4.84, 21.883], [5.155, 6.215, 19.321], [3.219, 3.85, 13.654], [1.749, 7.506, 22.983], [10.496, 0.96, 23.348], [9.696, 7.681, 18.776], [3.301, 7.976, 16.378], [0.625, 10.162, 16.013], [10.498, 4.842, 21.884], [8.752, 6.25, 21.396], [3.716, 9.253, 17.782], [10.424, -0.244, 19.772], [2.963, 2.459, 16.193], [8.749, 3.724, 21.591], [8.752, 8.973, 21.586], [7.175, 1.494, 17.908], [3.499, 6.211, 23.354], [2.734, 10.265, 13.981], [3.494, 0.957, 23.339], [1.748, 3.726, 21.596], [7.002, 6.209, 23.348], [5.447, 0.956, 19.202], [9.167, 7.751, 15.786], [5.244, 3.722, 21.586], [8.747, 2.253, 22.978], [10.496, 3.401, 23.41], [3.454, 1.795, 13.49], [9.156, 5.02, 17.533], [1.744, 6.253, 21.4], [0.721, 0.177, 14.392], [8.647, 9.68, 11.809], [9.615, 1.087, 14.344], [7.721, 8.306, 13.668], [5.3, 3.464, 16.128], [10.068, 1.916, 18.589], [6.309, 8.106, 15.929], [1.184, 5.306, 14.21], [5.236, 1.296, 14.162], [7.064, 5.543, 15.224], [1.201, 3.871, 11.846], [8.472, 2.246, 13.769], [1.898, 3.508, 15.224], [4.94, 0.272, 17.267], [6.372, 10.25, 12.898], [4.842, 8.667, 13.504], [2.174, 5.144, 12.673], [9.561, 5.535, 15.474], [7.8, 8.99, 15.845], [1.754, 9.595, 18.128], [2.59, 7.454, 13.898], [2.484, 6.61, 15.606], [10.737, 3.636, 16.066]]}, "notes_on_the_results": {"known_limit": "Where our DFT code holds a lanthanide's 4f shell in the core, it uses pslibrary's PAW files with an added f projector. That projector was set by agreement with VASP, so a repeat in VASP isn't wholly independent. "}, "run_times": ["melt and quench of 2 cells with the learned potential PET-MAD, 64 runs (167 atoms): 2,048 to 5,146 s each on 4 vCPUs (AMD EPYC, Intel Xeon).", "r²SCAN relaxation in our DFT code, 127 runs (167 atoms): 100 to 1,174 s each on 16 vCPUs (AMD EPYC, Intel Xeon).", "HSE06 single point in our DFT code, 4 runs (167 atoms): 507 to 1,115 s each on 16 vCPUs (AMD EPYC, Intel Xeon)."]}